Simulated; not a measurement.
{"formula": "Ca3Tb2PuN6", "space_group": "C2/m", "property": "refractive index and optical absorption", "method": {"name": "r²SCAN by independent particles, moved to HSE06's gap, without excitons, local fields, phonons or spin–orbit coupling", "program": "Our DFT code (and our DFT code for the ground state's spin–orbit coupling)", "known_error": "We have no test on magnets or with 4f electrons held in the core, and in our tests on 54 other crystals with direct gaps over 1.2 eV, it missed the refractive index measured below the gap by 3% on average."}, "notes": ["Spin–orbit coupling, which is left out, splits a partly filled f shell, and may change the gap and this spectrum markedly.", "The onsets share the error of HSE06's gap. We have no test on such magnets, and in our tests on four magnetic dioxides of actinides HSE06 missed the measured gap by 0.3 eV on average.", "Coordinates of k are in the reciprocal axes of the conventional cell.", "The remaining notes are on the crystal's structure and ground state.", "Tb is calculated as trivalent, with its 4f electrons held in the core, so their moment and levels are left out. Its PAW file is pslibrary's, regenerated with an added f projector that was set by agreement with VASP.", "A partly filled 5f shell has several states in r²SCAN, and a calculation can end in one that is up to 0.1 eV per atom above the lowest, with another gap and another ranking of the magnetic orders.", "r²SCAN puts the filled 5f levels of plutonium too high and the empty ones too low, so the real gap may be much wider than r²SCAN's.", "r²SCAN can choose the wrong magnetic order, or give one to a crystal that really has none."], "caution": "Some of these results are doubtful; see the notes after them.", "structure": {"cell": {"a": 6.003, "b": 10.393, "c": 6.012, "beta": 109.36}, "sites": [["Ca", "2a", 0, 0, 0], ["Ca", "4g", 0, 0.3338, 0], ["Tb", "4h", 0, 0.1676, 0.5], ["Pu", "2d", 0, 0.5, 0.5], ["N", "4i", 0.2679, 0, 0.7129], ["N", "8j", 0.2304, 0.3457, 0.7236]], "relaxed_in": "r²SCAN", "starting_structure": "a calculated one from the Alexandria database"}, "values": {"refractive_index_at_long_wavelengths": 2.7, "electronic_permittivity": 7.28, "refractive_index_at_589_nm": 2.9, "refractive_index_at_589_nm_by_polarisation": {"along b": 2.97, "nearly perpendicular to the ab plane": 2.73, "at 9° from a": 3.0}, "birefringence_at_long_wavelengths": 0.171, "birefringence_at_589_nm": 0.269, "abbe_number": null, "onset_of_direct_absorption_at_1_per_μm_eV": 1.72, "onset_above_band_gap_eV": 0.36, "onset_of_direct_absorption_at_10_per_μm_eV": 2.04, "direct_absorption_at_589_nm_per_μm": 15, "efficiency_of_an_ideal_solar_cell_0.5_μm_thick_by_direct_absorption_percent": 21.0}, "ground_state": {"method": "r²SCAN", "program": "Our DFT code, and our DFT code for spin–orbit coupling", "energy_above_hull_meV_per_atom": 4, "magnetic_order_without_4f_moments": "ferromagnetic"}, "notes_on_the_results": {"notes": ["Every transition is moved up by 1.14 eV, which makes the least direct gap 1.71 eV, as in HSE06. The band gap in HSE06 is 1.35 eV, and without phonons nothing is absorbed between the two.", "The transition across r²SCAN's least direct gap, at a point near k = (0.38, 0, −0.44), is weak: its Kane energy 2|p|²/m is 0.10 eV, as a mean over polarisations. The first transition at that point whose mean Kane energy is 1 eV or more lies 2.36 eV higher.", "Some polarisation reaches 1 per μm at 1.71 eV, and at 1.91 eV all of them do, a spread of 0.20 eV. The first polarisation lies along c and the last perpendicular to the bc plane, 88° apart.", "Up to 9 eV, the mean ε₂, smoothed by 0.1 eV, has peaks of 2.8 at 2.1 eV, 3.0 at 2.8 eV, 7.1 at 3.6 eV and 8.7 at 4.8 eV.", "Light of 589 nm lies above the direct gap, so the index there is the real part of a complex one, which we haven't tested and which can change fast with the wavelength. The mean index rises by 0.0217 from 656 to 486 nm, for an Abbe number of 85.9, which doesn't count, since the crystal absorbs at or near those wavelengths.", "The mean indices, the absorption, its onsets and the efficiency are from n and k averaged over the three principal polarisations, whose permittivities are the eigenvalues of the complex tensor. The electronic permittivity is the mean of those eigenvalues in the static limit, and so needn't be the mean index squared. At 589 nm the three polarisations have indices of 2.73, 2.97 and 3.00, and coefficients 4πk/λ of 11, 29 and 5.2 per μm. The onsets that are given for single polarisations are for linear ones, which needn't be these. Where the polarisations differ much, a real film or powder can be far from their mean, depending on its grains' size and orientation.", "Sunlight (AM1.5G) offers 34.5 mA/cm² above the band gap of 1.35 eV, of which a film 500 nm thick on a mirror, with no reflection at its front, absorbs 21.8 by direct transitions. With only the radiative loss of a perfect absorber with that gap, a film's efficiency would be 21.0%. With so indirect a gap a real film also absorbs with a phonon's help, as silicon does, and could be far more efficient. That is as uncertain as the absorption near the edge.", "The shift exceeds the gap that it corrects, so the strength of the absorption near the edge is uncertain. Where that absorption is strong, the index is uncertain too, even at long wavelengths. In a magnet one shift for all transitions is crude, and those within an ion's own shell, which colour many such crystals, are missing. With Pu, spin–orbit coupling could move the edge, and no value from this spectrum is corrected for that. If p, d or f levels of Pu form a band edge, spin–orbit coupling mixes them, which can brighten a weak or forbidden transition, though not one that parity forbids, and can shrink the spread between polarisations. The 4f electrons of Tb are held in the core, so every transition from or to them is missing, and the real crystal can absorb light below these onsets. r²SCAN misplaces the f levels of Pu, so the transitions from or to them are unreliable.", "The remaining notes are on the crystal's structure and ground state.", "The ground state's moments on plutonium are the spins alone, without the orbital moments that spin–orbit coupling brings. The real moments on plutonium, and their order, may be quite different, or they may vanish.", "The earlier builds can't add it with PAW files that hold 4f electrons in the core. The runs started from the ground state's moments, but not from its filling of the f orbitals, and may have ended in another. The two runs' gaps are 0.38 eV with the coupling and 0.36 eV without it, and the gap that is given adds that change to the ground state's own. The run with the coupling was started afresh, and also from the state without it. The starts ended within 0.1 meV per atom of each other, and the first is given. The spins' common axis was held where it started, and another may be lower in energy."]}, "run_times": {"this_property": ["Our DFT code, HSE06 single point with band energies (12 atoms, 36 k-points, bands at 6 k-points, spin-polarised): 4.3 min on 16 vCPUs (Intel Xeon).", "Our DFT code, PBEsol+U single point, 4 runs (12 atoms, 20 k-points, spin-polarised): 13 to 23 s each on 4 vCPUs (Intel Xeon), summing to 79 s.", "Our DFT code, PBEsol+U search for the lowest filling of the orbitals (12 atoms, 20 k-points, spin-polarised, light settings): 71 s on 4 vCPUs (Intel Xeon).", "Our DFT code, HSE06 single point (12 atoms, 36 k-points, spin-polarised): 2.9 min on 16 vCPUs (Intel Xeon).", "Our DFT code, r²SCAN single point with independent-particle optics, 2 runs (12 atoms, 288 k-points, spin-polarised): 1.8 min (1 k-point for the optics, 54 empty bands) and 7.1 min (75 empty bands, k·p interpolation between the k-points) on 16 vCPUs (Intel Xeon).", "Together these used 4.4 vCPU-hours."]}}